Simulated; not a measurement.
{"formula": "Ta4AlGe", "space_group": "P4/mcc", "property": "orbital make-up of the electronic states", "method": {"name": "r²SCAN, with Löwdin's projections of the states", "program": "our DFT code", "known_error": "In our tests on 61 crystals, our DFT code and VASP agreed within 0.05 eV on a centre and 1 point on a share nine times in ten, but another choice of orbitals often changes a share by 10 to 60% of itself, and typically moves a centre by 0.1 eV, or by 0.3 for an early metal's d and 0.7 for a metal's p."}, "notes": ["Our DFT code projects the states on free atoms' orbitals, made orthogonal by Löwdin's method, and our own script averages over energy, so counts and shares are approximate.", "A shell's centre is the mean energy of the middle 80% of its filled states, over all its element's atoms, and its marks are the means around their 10% and 90% points. Its count includes its share of the bonds, so a formally empty shell has one too.", "Energies are from the Fermi level, and states are counted down to −17 eV. A shell may have gaps between its marks, so its centre is a mean and needn't be a level. Weight in a distant band can pull a mark far out, and the centre too.", "Densities of states are of both spins, and are converged to about 5%, except beside narrow peaks and in dips. Those at the Fermi level are averaged over about 0.1 eV, so beside a steep edge they take in its tail.", "The rest of the states lies in shells that aren't named, such as most elements' outer s, or in no orbital, as between the atoms. Most metals' empty p shells aren't projected on, so their neighbours' counts and shares take in part of that weight.", "These states are calculated without spin–orbit coupling, which would split Ta 5d."], "values": {"filled_shells": {"Ta 5d": {"electrons_per_atom": 4.0, "centre_eV": -2.3, "lower_mark_eV": -5.2, "upper_mark_eV": -0.6}, "Al 3p": {"electrons_per_atom": 2.4, "centre_eV": -3.38, "lower_mark_eV": -6.8, "upper_mark_eV": -1.4}, "Ge 4s": {"electrons_per_atom": 1.2, "centre_eV": -10.28, "lower_mark_eV": -12.5, "upper_mark_eV": -4.8}, "Ge 4p": {"electrons_per_atom": 3.0, "centre_eV": -4.52, "lower_mark_eV": -8.3, "upper_mark_eV": -2.1}}, "states_at_the_fermi_level_per_eV_per_atom": 0.51, "mean_states_per_eV_per_atom_in_ranges_from_the_fermi_level": {"−1.5 to 0 eV": 0.53, "−0.3 to 0 eV": 0.54, "0 to 0.3 eV": 0.56, "0 to 1.5 eV": 0.61}, "shares_at_the_fermi_level_percent": {"Ta 5d": 86, "Al 3p": 2, "Ge 4p": 2, "the rest": 10}, "states_at_the_fermi_level_per_eV_per_atom_of_its_element": {"Ta 5d": 0.67, "Al 3p": 0.059, "Ge 4s": 0.011, "Ge 4p": 0.051}}, "structure": {"cell": {"a": 6.271, "c": 5.156}, "sites": [["Ta", "8m", 0.1607, 0.3436, 0], ["Al", "2a", 0, 0, 0.25], ["Ge", "2c", 0.5, 0.5, 0.25]], "relaxed_in": "r²SCAN", "starting_structure": "a calculated one from the Alexandria database"}, "ground_state": {"method": "r²SCAN", "program": "our DFT code", "energy_above_hull_meV_per_atom": 69, "magnetic_order": "none"}, "notes_on_the_results": {"notes": ["Within 1.5 eV of the Fermi level the density of states, per eV and atom and averaged over about 0.1 eV, is highest (0.90) at the lower end of that range. Within 1.5 eV of the Fermi level it is lowest (0.36) at −0.80 eV."]}, "run_times": {"this_property": ["Our DFT code, r²SCAN single point with density of states (12 atoms, 252 k-points, 1,573-point k-mesh for the density of states): 28 s on 16 vCPUs (Intel Xeon)."]}}